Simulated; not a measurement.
{"formula": "NpSbTe", "space_group": "P4/nmm", "property": "magnetic ground state among collinear orders", "method": {"name": "r²SCAN+rVV10", "program": "dft", "known_error": "On compounds of Ce, Yb and the actinides in our tests, it told rightly whether a magnet has a net moment or is an antiferromagnet in 29 of 41, and gave moments to 30 of 43 that have no magnetic order."}, "notes": ["The moments are spins alone, and a site's is that within a sphere whose radius is about 0.4 of its atom's shortest bond.", "The values with spin–orbit coupling rest on a further run, with no atom moved and the spins started along c. All the others leave it out.", "A partly filled 5f shell has several states in r²SCAN, and a calculation can end in one that is up to 0.1 eV per atom above the lowest, with another gap and another ranking of the magnetic orders. In our tests, r²SCAN's volumes for metals with moments on uranium, plutonium or americium ran from 6% too small to 15% too large.", "The moments on neptunium are the spins alone, without the orbital moment, which opposes the spin and is usually as large or larger. The real moments on neptunium, and their order, may be quite different, and in many such metals they vanish.", "The fillings of the 5f orbitals in these states weren't compared, so some of the difference between them may not be a coupling of the spins.", "DFT can miss strong correlation in the 5f bands of neptunium, so the real states at the Fermi level may be quite different.", "r²SCAN+rVV10 can give a metal moments that are too large, or that the real one lacks, and can choose the wrong order."], "caution": "Some of these results are doubtful; see the notes after them.", "structure": {"origin_choice": 2, "cell": {"a": 4.325, "c": 9.305}, "sites": [["Np", "2c", 0.25, 0.25, 0.2749], ["Sb", "2a", 0.75, 0.25, 0], ["Te", "2c", 0.25, 0.25, 0.6283]], "relaxed_in": "r²SCAN+rVV10", "starting_structure": "a calculated one from the Materials Project"}, "values": {"magnetic_order": "antiferromagnetic", "kind_of_order_is_decided_in_this_method": true, "net_moment_μB_per_formula_unit": 0.0, "site_moments_μB": {"Np": [3.8, -3.8]}, "with_spin_orbit": {"sizes_of_spin_moments_μB": {"Np": 3.64}}, "without_it_on_the_same_k_points": {"sizes_of_spin_moments_μB": {"Np": 3.8}}, "list_of_orders": [{"order": "the ground state's order (spins opposed in half of the Np–Np pairs at 4.31 Å, half at 5.17 Å, half at 5.97 Å and all at 6.10 Å)", "energy_meV_per_magnetic_atom": -127}, {"order": "parallel spins", "energy_meV_per_magnetic_atom": 0}, {"order": "spins opposed in none of the Np–Np pairs at 4.31 Å, all at 5.17 Å, none at 5.97 Å and none at 6.10 Å", "energy_meV_per_magnetic_atom": 0.3}, {"order": "spins opposed in none of the Np–Np pairs at 4.31 Å, none at 5.17 Å, all at 5.97 Å and none at 6.10 Å", "energy_meV_per_magnetic_atom": 6.7}]}, "ground_state": {"method": "r²SCAN+rVV10", "program": "dft", "energy_above_hull_meV_per_atom": 0}, "notes_on_the_results": {"notes": ["By their coarse meshes of k-points, the list's energies can be several meV off.", "Spins are opposed in half of the Np–Np pairs at 4.32 Å and in half at 5.19 Å. The spins form (100) layers 2.2 Å apart, two up and two down. The pairs that Te bridges at over 140° are Np–Te–Np at 6.12 Å (147°), all opposed.", "This is the lowest state found from six collinear starts. The list's distances and energies, per Np, are from rougher runs with fewer k-points, on the structure relaxed from parallel spins. With the two compared states relaxed and with the full k-points, this state lies 126 meV per Np below parallel spins. The list leaves out further states, from +7.3 up.", "In its magnetic order, a distortion strains the crystal by up to 0.7% and shifts atoms by up to 0.04 Å, which is averaged out in the structure that is given.", "The ground state's bands, in r²SCAN+rVV10, touch or overlap only slightly, and that functional can close a real gap.", "Spin–orbit coupling takes the ground state's density of states at the Fermi level from 0.15 to 0.19 per eV per atom."]}}